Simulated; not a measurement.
{"formula": "Ba2ScInS5", "space_group": "Cmc2_1", "property": "Pockels effect", "method": {"name": "r²SCAN perturbation theory for χ⁽²⁾, the Raman tensors and the Born charges, and r²SCAN+rVV10 finite displacements for the vibrations at Γ, in a clamped cell at 0 K and at low optical frequency", "program": "The DFT code, with our own scripts for combining those by Veithen, Gonze and Ghosez's formula", "known_error": "In our tests on ten bulk crystals with gaps over 1.5 eV in r²SCAN, a main entry was typically 16% from the measured one and 0.6 to 1.3 times it, but three or four times off against films of AlN and GaN, and other entries were rougher."}, "notes": ["r is in Voigt's notation, with x, y and z along a, b and c. Symmetry gives the entries that aren't listed, and all change sign in the inverted crystal.", "Each largest value is over all polarisations of the light and directions of the field. The field's sense, which isn't given, is the one that makes r positive, and its parts' signs follow that.", "A field E changes the refractive index n by −n³rE/2.", "The remaining notes are on the crystal's structure and ground state.", "The gap in r²SCAN+rVV10 is typically 20 to 30% too narrow, by our tests."], "structure": {"cell": {"a": 4.031, "b": 17.85, "c": 12.78}, "sites": [["Ba", "4a", 0, 0.1171, 0], ["Ba", "4a", 0, 0.1361, 0.3744], ["Sc", "4a", 0, 0.2141, 0.6648], ["In", "4a", 0, 0.4469, 0.2399], ["S", "4a", 0, 0.0554, 0.6285], ["S", "4a", 0, 0.2893, 0.0367], ["S", "4a", 0, 0.3112, 0.3048], ["S", "4a", 0, 0.3511, 0.6832], ["S", "4a", 0, 0.4955, 0.9094]], "relaxed_in": "r²SCAN+rVV10", "starting_structure": "a calculated one from the Alexandria database"}, "values": {"largest_r_pm_per_V": 2.14, "largest_n3r_pm_per_V": 28.9, "largest_n3r_over_the_permittivity_along_the_field_pm_per_V": 2.19, "of_the_largest_r": {"light_polarised": "at θ = 56° from z and φ = 0° from x", "field": "at θ = 55° from z and φ = 0° from x", "electrons_part_pm_per_V": 1.28, "ions_part_pm_per_V": 0.85, "clamped_permittivity_along_the_field": 14.9, "vibrations_that_give_most": [{"frequency_cm-1": 130, "part_pm_per_V": 0.41, "kinetic_energy": "48% on S, 32% on Ba and 12% on Sc"}]}, "of_the_largest_n3r_over_the_permittivity": {"light_polarised": "along a", "field": "along c", "refractive_index": 2.409, "r_pm_per_V": 1.92, "electrons_part_pm_per_V": 1.12, "ions_part_pm_per_V": 0.8, "clamped_permittivity_along_the_field": 12.3, "vibrations_that_give_most": [{"frequency_cm-1": 130, "part_pm_per_V": 0.93, "kinetic_energy": "48% on S, 32% on Ba and 12% on Sc"}, {"frequency_cm-1": 56, "part_pm_per_V": 0.58, "kinetic_energy": "37% on In, 28% on S and 26% on Ba"}]}, "r_pm_per_V": {"r13": 1.92, "r51": 1.89, "r42": -1.57, "r23": -0.59, "r33": -0.3}, "electrons_parts_pm_per_V": {"r13": 1.12, "r51": 1.21, "r42": -0.27, "r23": -0.26, "r33": -0.41}, "ions_parts_pm_per_V": {"r13": 0.8, "r51": 0.68, "r42": -1.3, "r23": -0.33, "r33": 0.11}, "refractive_indices_for_light_polarised": {"along a": 2.409, "along b": 2.333, "along c": 2.317}}, "ground_state": {"method": "r²SCAN+rVV10", "program": "dft", "energy_above_hull_meV_per_atom": 14, "magnetic_order": "none"}, "notes_on_the_results": {"notes": ["The electrons' response keeps r²SCAN's own gap, which is about 2.2 eV on its k-mesh, though a mesh can miss the band edges. The cell is clamped, as above its acoustic resonances, so the part that a piezoelectric strain adds is left out.", "The product n³r is largest for about the same light and field as r."]}, "run_times": {"this_property": ["r²SCAN DFPT Raman tensors and χ⁽²⁾ with their ground state (18 atoms, 24 k-points, 162-point k-mesh for the density and further k-points of its own for the field's response): 3.4 min on 16 vCPUs (AMD EPYC).", "r²SCAN+rVV10 finite-difference Γ-point phonons with their ground state (18 atoms, 40 k-points): 4.0 min on 16 vCPUs (Intel Xeon).", "r²SCAN DFPT permittivity and Born charges with their ground state (18 atoms, 40 k-points, further k-points of its own for the field's response): 39 s on 16 vCPUs (AMD EPYC).", "Together these used 2.2 vCPU-hours."]}}